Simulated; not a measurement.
{"property": "XPS core-level shifts at a defect", "host": "zinc-blende InP", "formula": "InP", "space_group": "F-43m", "defect": "Sn on a site of In next to a vacancy of P", "symbol": "Sn_In–v_P(0)", "charge": 0, "series": ["Core-level shifts of Sn in zinc-blende InP", "Core-level shifts of the host's atoms around a guest on a site of In next to a vacancy of P in zinc-blende InP"], "method": "Every value is calculated by DFT, and not measured, in the plane-wave PAW program VASP 6.6.1. The cell has 216 sites, on a lattice from r²SCAN in our DFT code, with one mean-value k-point, a cutoff of 320 eV and the PAW files In, P_GW and Sn_d. The In that gets a hole has In_d instead, whose d shell is in the valence, both with the hole and without, but not in the relaxation or the table of atoms. The start is the lowest state of this charge in an earlier search of many sites, shapes and spins, in r²SCAN and HSE06. Its relaxation is in the meta-GGA r²SCAN, as a closed shell. That state's bonds, charges and core levels are used to choose at most three atoms, within 5.5 Å of the defect. On that structure, r²SCAN, the screened hybrid HSE06 and the GGA PBEsol give each one's binding energy as the difference of two total energies (ΔSCF), without and with a whole core hole. Its electron leaves the cell, the valence electrons relax, and the atoms and the other core electrons are held. The hole has no spin, and there is no spin–orbit coupling. Such an energy holds a constant of the PAW file, so only its shift is given, from a reference in the same supercell. Our own code aligns each cell with the perfect one by its far atoms' core levels, and takes out the potential of a charged defect's images, as Kumagai and Oba's point charges (Phys. Rev. B 89, 195205) in the crystal's calculated static permittivity. Bader charges are from critic2, with the smooth valence density summed in the whole density's basins, so they can differ from all-electron ones. The warm-ups start from neutral atoms' density, which in a charged cell draws a harmless warning from VASP's mixer (BRMIX).", "definitions": "A positive shift is to a higher binding energy. It's that between two peaks of one sample, with one Fermi level, in the limit of few defects. A defect that moves the Fermi level also moves all the peaks together, which isn't counted. A charged defect's own potential is counted, with no screening by free carriers or by a nearby defect of the other sign. The initial-state part is from the Kohn–Sham core level in the ground state, and the screening part is the rest, which is negative where the electrons screen the hole better than at the reference. The final state is the one that an SCF with a closed shell reached, and there are no satellites, widths or intensities. Few atoms lie beside a dilute defect, so a shift doesn't show that its peak could be seen. A small v is a vacancy.", "lab_check": "This method missed its lab check, whose mark was a mean miss of 25%. On 36 shifts of a host's atom with one or two known bonds changed, r²SCAN's mean miss was 0.63 eV, or 56% of the measured shifts' mean size (59% in HSE06 and 52% in PBEsol). Of the 34 that were measured at 0.3 eV or more, it gave 33 the right sign and 1 almost no shift, but it gave the smaller shift of Si–H in silicon the wrong sign. All are lines of O, C, Si, Ge or As, so no metal's line was checked, and none was measured at a lone defect in a bulk crystal. They are of the same bond at a surface, at an interface or in a film, where its strain, screening and charge differ. Our shift was too large in 13 of the 14 where our defect was charged (mostly O–H), and too small in 15 of the 22 where it was neutral. On 6 shifts between two forms of a guest, mostly in heavily doped or implanted samples, r²SCAN's mean miss was 2.55 eV (89%), with every sign right. Most of that miss is from two shifts in SiO₂ between forms of opposite charge, which it made about 2.5 times too large.", "known_error": "In our tests in r²SCAN, a cell about twice as large moved 35 shifts at 16 charged defects by a mean 0.02 eV (1.5% of their mean size) and at most 0.08, and 12 shifts at 6 neutral ones by a mean 0.04 eV (6%) and at most 0.15, at a deep defect in silicon. A cutoff of 600 eV with harder PAW files for the light elements moved 20 shifts by a mean 0.01 eV (0.7%). Like atoms' core levels in the perfect cells differ by up to 0.04 eV, and mostly by under 0.01, so a shift of under 0.1 eV means little. Searching 61 defects again, with three times the random moves, found a lower state at 7 of their 183 stable charges (4%).", "notes": ["Any electrons in the empty site are counted in its neighbours' Bader charges, and can be shared out unevenly among like atoms, so only their sum is reliable.", "With one k-point, atoms that should be alike beside a deep defect in silicon can differ in their places and shifts, and the most shifted of them is the one given. This host's narrow gap probably gives it the same error.", "In our tests on a few gas molecules, the frozen core of this PAW file for P made P 2p shifts about 8% larger than all-electron ΔSCF's in PySCF."], "lines": [{"line": "Sn 3d", "atom": "Sn1", "which": "the defect's own Sn", "neighbours_in_r²SCAN": "3 P at 2.60 to 2.64 Å", "Bader_charge_in_r²SCAN_e": 0.6, "against": "the line of Sn_In(+1) in the same crystal", "shift_eV": {"r²SCAN": -1.24, "HSE06": -1.25, "PBEsol": -1.13}, "agreement_between_methods": "The three methods agree on the sign. They span 0.12 eV, or 10% of their mean size.", "parts_in_r²SCAN_eV": {"initial_state": -1.23, "screening": -0.01}, "alignment_and_images_included_in_r²SCAN_eV": -0.22, "reference_sites_in_r²SCAN": [{"neighbours": "4 P at 2.53 Å", "Bader_charge_e": 1.01}]}, {"line": "In 3d", "atom": "In2", "which": "the In whose bonds the defect changes most, or one of several such, which is on or near a site of its own, 2.1 Å from the nearest part of the defect", "neighbours_in_r²SCAN": "3 P at 2.59 to 2.71 Å and 1 In at 3.05 Å", "Bader_charge_in_r²SCAN_e": 0.59, "against": "the line of In in the perfect crystal", "shift_eV": {"r²SCAN": -0.21, "HSE06": -0.18, "PBEsol": -0.2}, "agreement_between_methods": "The three methods agree on the sign. They span 0.03 eV, or 15% of their mean size.", "parts_in_r²SCAN_eV": {"initial_state": -0.01, "screening": -0.2}, "alignment_and_images_included_in_r²SCAN_eV": -0.03, "reference_sites_in_r²SCAN": [{"neighbours": "4 P at 2.56 Å", "Bader_charge_e": 0.82}]}, {"line": "P 2p", "atom": "P6", "which": "the P whose bonds the defect changes most, or one of several such, which is on or near a site of its own, 2.6 Å from the nearest part of the defect", "neighbours_in_r²SCAN": "3 In at 2.56 to 2.57 Å and 1 Sn at 2.64 Å", "Bader_charge_in_r²SCAN_e": -0.84, "against": "the line of P in the perfect crystal", "shift_eV": {"r²SCAN": -0.03, "HSE06": -0.05, "PBEsol": -0.03}, "agreement_between_methods": "The three methods agree that it's within 0.1 eV of zero. They span 0.02 eV.", "parts_in_r²SCAN_eV": {"initial_state": 0.04, "screening": -0.07}, "alignment_and_images_included_in_r²SCAN_eV": -0.03, "reference_sites_in_r²SCAN": [{"neighbours": "4 In at 2.56 Å", "Bader_charge_e": -0.82}]}], "structure_in_r²SCAN": {"shape": "One Sn lies 0.35 Å from a 4-fold site of In, with 3 P at 2.60 to 2.64 Å. A 4-fold site of P is empty, 2.23 Å from the Sn. Of the host's other atoms, these have drawn together: In–In from 4.18 to 3.05 Å.", "largest_force_eV_per_Å": 0.03, "triplet_above_the_closed_shell_at_this_structure_and_k_point_eV": 1.07, "references": {"Sn_In(+1)": "One Sn lies on a 4-fold site of In, with 4 P at 2.53 Å."}, "primitive_cell_Å": ["2.9534 -2.9534 0.0000", "-2.9534 0.0000 -2.9533", "2.9534 2.9534 0.0000"], "supercell_matrix": [[-3, -6, -3], [-3, 0, 3], [-3, 0, -3]], "nearest_image_Å": 17.7}, "run_times": ["r²SCAN relaxation in VASP, with core levels and a triplet's single point, 2 runs (215 to 216 atoms): 741 to 2,838 s each on 16 vCPUs (AMD EPYC, Intel Xeon).", "r²SCAN relaxation of the perfect cell in VASP, with core levels (216 atoms): 286 s on 16 vCPUs (Intel Xeon).", "r²SCAN single point in VASP, and its Bader charges in critic2, 3 runs (215 to 216 atoms): 403 to 501 s each on 16 vCPUs (AMD EPYC, Intel Xeon).", "r²SCAN single points without a core hole and with each, in VASP, from a semilocal warm-up, 5 runs (215 to 216 atoms): 763 to 1,060 s each on 16 vCPUs (AMD EPYC, Intel Xeon).", "HSE06 single point without a core hole, in VASP, from a semilocal warm-up, 5 runs (215 to 216 atoms): 1,740 to 2,700 s each on 16 vCPUs (AMD EPYC, Intel Xeon).", "HSE06 single point with a core hole, in VASP, from a semilocal warm-up, 6 runs (215 to 216 atoms): 1,497 to 2,738 s each on 16 vCPUs (AMD EPYC, Intel Xeon).", "PBEsol single points without a core hole and with each, in VASP, from a semilocal warm-up, 5 runs (215 to 216 atoms): 291 to 677 s each on 16 vCPUs (AMD EPYC, Intel Xeon).", "PBEsol single point without a core hole, in VASP, from a semilocal warm-up (216 atoms): 126 s on 16 vCPUs (Intel Xeon)."]}